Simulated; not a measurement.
{"formula": "Zr2Cu2In", "space_group": "P4_2/mnm", "property": "pair of antisites", "of": {"defect": "Cu and In on each other's sites", "charge": 0}, "method": {"name": "r²SCAN supercell, relaxed in a fixed cell", "program": "dft", "known_error": "It wasn't checked against measurement; in our tests larger cells changed it by up to 0.52 eV, and may change it by more where the two atoms aren't neighbours or leave their sites."}, "notes": ["Two nearby atoms of unlike elements, from among Cu, In and Zr, were exchanged in a ferromagnetic supercell of 60 atoms that repeats every 9.9 Å, and all atoms were relaxed in the fixed cell.", "An element's sites are numbered in the order in which the structure lists them."], "caution": "The crystal's structure or ground state is in some doubt; see the notes after the results.", "structure": {"cell": {"a": 7.221, "c": 6.842}, "sites": [["Zr", "4f", 0.1512, 0.1512, 0], ["Zr", "4g", 0.3079, 0.6921, 0], ["Cu", "8j", 0.3772, 0.3772, 0.2019], ["In", "4d", 0, 0.5, 0.25]], "relaxed_in": "r²SCAN", "starting_structure": "a calculated one from the Open Quantum Materials Database"}, "values": {"energy_to_exchange_two_nearby_atoms_eV": 1.69}, "ground_state": {"method": "r²SCAN", "program": "dft", "energy_above_hull_meV_per_atom": 0, "magnetic_order": "ferromagnetic", "kind_of_order_is_decided_in_this_method": false}, "notes_on_the_results": {"notes": ["The cheapest pair is Cu–In (2.88 Å), whose exchange takes 1.69 eV.", "The mean distance to the atoms that were nearest to each site goes from 2.69 to 2.80 Å with In on Cu's site (4 Zr and 2 Cu, which end at 2.60 to 2.94 Å) and from 3.01 to 2.97 Å with Cu on In's site (4 Zr, 1 In and 3 Cu, which end at 2.74 to 3.26 Å). Those atoms are each site's nearest before the swap, and needn't be so afterwards.", "It changes the crystal's net moment by +0.27 μB.", "A learned potential (PET-OMat) gave DFT its first guesses, and found no other low minimum by pushing the atoms around this pair, leaving aside any in which it goes back. Also relaxed: In–Zr1 (3.23 Å), 0.44 eV higher; In–Zr2 (3.13 Å), 0.58 eV higher; Cu–Zr2 (2.71 Å), 1.10 eV higher; Cu–Zr1 (2.69 Å), 1.18 eV higher. That comparison is only on the relaxation's coarser k-points. Further pairs were relaxed only with that potential, which puts Cu–Zr1 (2.85 Å) and Cu–Zr2 (2.78 Å) higher, though it can misrank them.", "The remaining notes are on the crystal's structure and ground state.", "The magnetic order is undecided, since the lowest states are too close to rank with confidence. DFT often gives a metal weak moments that the real one lacks, so this one's may not be real."]}, "run_times": {"this_property": ["The learned potential PET-OMat, relaxations of a supercell with an antisite pair (60 atoms, 7 defect positions): 23 s on 16 vCPUs (AMD EPYC).", "r²SCAN relaxation in a fixed cell, 6 runs (60 atoms, 18 k-points, spin-polarised): from 2.6 min (4 steps) to 6.5 min (6 steps) on 16 vCPUs (AMD EPYC), summing to 23 min.", "r²SCAN single point, 14 runs (spin-polarised): from 1.7 min (20 atoms, 432 k-points) to 14 min (60 atoms, 144 k-points) on 16 vCPUs (AMD EPYC), summing to 57 min.", "r²SCAN single point (20 atoms, 54 k-points, spin-polarised): 36 s on 4 vCPUs (AMD EPYC).", "Together these used 21 vCPU-hours.", "Its runs, timed or not, include those on the perfect crystal."]}}